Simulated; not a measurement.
{"formula": "Ca2NiGa3", "space_group": "Cm", "property": "electric field gradients and quadrupole couplings", "method": {"name": "r²SCAN", "program": "our DFT code", "known_error": "In our tests on 74 crystals, 83 quadrupole couplings of various elements lay typically 10% from the measured ones, and within 25% four times in five, though small ones can be far off."}, "notes": ["The gradients are for atoms at rest. Vzz is the tensor's principal value of largest size. A coupling is the size of eQVzz/h, for the isotope's tabulated quadrupole moment Q (Stone, IAEA, INDC(NDS)-0833, 2021). A site's number counts its element's sites in the structure's order.", "The gradient at Ni is less sure than the known error says. In our repeats of gradients over 0.3 × 10²¹ V/m² that passed our other checks, our DFT code's and VASP's sizes differed by over a quarter at 17 of 48 sites of Ni and 12 of 44 of Ir, against 4% of all others."], "caution": "Some of these results are doubtful; see the notes after them.", "structure": {"cell": {"a": 10.449, "b": 4.312, "c": 7.173, "beta": 132.58}, "sites": [["Ca", "2a", 0, 0, 0], ["Ca", "2a", 0.1097, 0, 0.5977], ["Ni", "2a", 0.3914, 0, 0.5699], ["Ga", "2a", 0.3817, 0, 0.2074], ["Ga", "2a", 0.6934, 0, 0.9846], ["Ga", "2a", 0.7388, 0, 0.4141]], "relaxed_in": "r²SCAN", "starting_structure": "a calculated one from the Alexandria database"}, "values": {"sites": {"Ca1": {"Vzz_1e21_V_per_m2": 0.81, "asymmetry": 0.52, "isotope": "43Ca", "quadrupole_coupling_size_MHz": 0.801, "highest_NQR_line_MHz": 0.167}, "Ca2": {"Vzz_1e21_V_per_m2": 1.77, "asymmetry": 0.41, "isotope": "43Ca", "quadrupole_coupling_size_MHz": 1.74, "highest_NQR_line_MHz": 0.367}, "Ni": {"Vzz_1e21_V_per_m2": 1.78, "asymmetry": 0.01, "isotope": "61Ni", "quadrupole_coupling_size_MHz": 6.99, "highest_NQR_line_MHz": 3.49}, "Ga1": {"Vzz_1e21_V_per_m2": 3.82, "asymmetry": 0.04, "Vzz_axis": "along a", "isotope": "69Ga", "quadrupole_coupling_size_MHz": 15.8, "highest_NQR_line_MHz": 7.91}, "Ga2": {"Vzz_1e21_V_per_m2": 3.97, "asymmetry": 0.64, "Vzz_axis": "along c", "isotope": "69Ga", "quadrupole_coupling_size_MHz": 16.4, "highest_NQR_line_MHz": 8.74}, "Ga3": {"Vzz_1e21_V_per_m2": 6.33, "asymmetry": 0.95, "Vzz_axis": "at 77° to its shortest bond (to Ni)", "isotope": "69Ga", "quadrupole_coupling_size_MHz": 26.2, "highest_NQR_line_MHz": 14.9}}}, "ground_state": {"method": "r²SCAN", "program": "our DFT code", "energy_above_hull_meV_per_atom": 41, "magnetic_order": "none"}, "notes_on_the_results": {"notes": ["By Löwdin's projections, Ga1's p orbital along the axis of Vzz holds 0.72 electrons, and the two across it 0.80 each on average; Ga2's p orbital along the axis of Vzz holds 0.78 electrons, and the two across it 0.84 each on average; Ga3's p orbital along the axis of Vzz holds 0.69 electrons, and the two across it 0.85 each on average. These counts move charge from anions to cations, so they compare only between sites with like neighbours, and to about 0.03 electron. In our tests an imbalance of under 0.2 electron followed the gradient poorly.", "At Ca1, Ca2 and Ni, a coarser mesh of k-points may change the gradient by up to a quarter, or by 0.04 × 10²¹ V/m² where it is small.", "Where the asymmetry is near 1, Vzz's sign and axis say little."]}, "run_times": {"this_property": ["Our DFT code, r²SCAN single point with electric field gradients, 2 runs (6 atoms): 23 s (1,728 k-points) and 54 s (3,456 k-points) on 16 vCPUs (AMD EPYC).", "Our DFT code, r²SCAN single point (6 atoms, 768 k-points): 70 s on 4 vCPUs (AMD EPYC).", "Together these used 25 vCPU-minutes."]}}